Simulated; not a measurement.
{"formula": "PrNi5Sn", "space_group": "P6_3/mmc", "property": "altermagnetism and spin splitting", "method": {"name": "r²SCAN", "program": "our DFT code", "known_error": "Its classing of a given order agreed with a second analysis for all 137 antiferromagnets in our tests, so it is as sure as the calculated order and structure."}, "notes": ["The class leaves out the moments of the 4f electrons that are held in the core, and so holds only while those have no order of their own.", "The values leave out spin–orbit coupling.", "The remaining notes are on the crystal's structure and ground state.", "Pr is calculated as trivalent, with its 4f electrons held in the core, so their moment and levels are left out. Its PAW file is pslibrary's, regenerated with an added f projector that was set by agreement with VASP.", "The ground state's values with spin–orbit coupling are our DFT code's without it, plus the changes that VASP finds in r²SCAN, since our DFT code can't add it with our PAW files that hold 4f electrons in the core.", "r²SCAN can give a metal moments that are too large, or that the real one lacks, and can choose the wrong order."], "caution": "The crystal's structure or ground state is in some doubt; see the notes after the results.", "structure": {"cell": {"a": 4.907, "c": 19.619}, "sites": [["Pr", "2a", 0, 0, 0], ["Pr", "2c", "1/3", "2/3", 0.25], ["Ni", "2b", 0, 0, 0.25], ["Ni", "2d", "1/3", "2/3", 0.75], ["Ni", "4f", "1/3", "2/3", 0.5446], ["Ni", "12k", 0.1664, 0.3328, 0.6474], ["Sn", "4f", "1/3", "2/3", 0.0874]], "relaxed_in": "r²SCAN", "starting_structure": "a calculated one from the Materials Project"}, "values": {"is_altermagnet_without_4f_moments": false, "largest_spin_moment_within_a_sphere_without_4f_moments_μB": 0.55}, "ground_state": {"method": "r²SCAN", "program": "our DFT code", "energy_above_hull_meV_per_atom": 16, "magnetic_order_without_4f_moments": "antiferromagnetic", "kind_of_order_is_decided_in_this_method": false}, "notes_on_the_results": {"notes": ["In the calculated order, spins are parallel out to 5.85 Å, and opposed in all of the Ni4–Ni4 pairs at 5.95 Å and in none at 6.35 Å. That leaves out the Ni atoms with smaller moments. An element's sites are numbered as they come in the structure. The real crystal's pattern can be another.", "It isn't an altermagnet, since an inversion takes one spin's atoms to the other's, which makes the two spins' bands the same at every k-point. None of the orders that were searched is one.", "The remaining notes are on the crystal's structure and ground state.", "The magnetic order is undecided, since the lowest states are too close to rank with confidence."]}}